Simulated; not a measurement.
{"formula": "Y2MgS4", "space_group": "Cmc2_1", "property": "piezoelectric response", "method": {"name": "r²SCAN, from the Berry phases and stresses of strained cells, the Born charges and the vibrations at Γ, at 0 K", "program": "dft", "known_error": "In our tests of r²SCAN on three crystals like wurtzite, d₃₃ was 2 to 20% from the measured one, and a soft crystal's coefficients, or those whose electrons' and atoms' parts largely cancel, can be much further off."}, "notes": ["The coefficients are the independent ones of one domain, in Voigt's notation, with x along a and y in the plane of a and b. e is for a held strain, and d for a free crystal. Both change sign in the inverted crystal.", "The remaining notes are on the crystal's structure and ground state.", "The gap in r²SCAN is typically 20 to 30% too narrow, by our tests."], "caution": "The crystal's structure or ground state is in some doubt; see the notes after the results.", "structure": {"cell": {"a": 3.784, "b": 12.481, "c": 12.851}, "sites": [["Y", "4a", 0, 0.1184, 0], ["Y", "4a", 0, 0.3612, 0.2028], ["Mg", "4a", 0, 0.3751, 0.8394], ["S", "4a", 0, 0.013, 0.7903], ["S", "4a", 0, 0.2604, 0.3896], ["S", "4a", 0, 0.2901, 0.6504], ["S", "4a", 0, 0.4633, 0.0177]], "relaxed_in": "r²SCAN", "starting_structure": "a calculated one from the Materials Project"}, "values": {"largest_longitudinal_e_C_per_m2": 0.18, "largest_longitudinal_d_pC_per_N": 1.3, "largest_shear_d_pC_per_N": 3.1, "size_of_hydrostatic_d_pC_per_N": 2.0, "largest_longitudinal_g_mV_m_per_N": 8.6, "largest_thickness_coupling_k2_percent": 0.2, "largest_shear_thickness_coupling_k2_percent": 0.2, "largest_clamped_film_e31f_C_per_m2": 0.31, "largest_harvesting_figure_GPa": 0.62, "e_C_per_m2": {"e15": -0.02, "e24": 0.02, "e31": -0.35, "e32": -0.02, "e33": -0.12}, "d_pC_per_N": {"d15": -0.8, "d24": 0.4, "d31": -2.2, "d32": 0.9, "d33": -0.6}, "elastic_constants_GPa": {"C11": 162, "C12": 40.8, "C13": 40.8, "C22": 117, "C23": 55.8, "C33": 127, "C44": 42.3, "C55": 23.6, "C66": 41.2}}, "ground_state": {"method": "r²SCAN", "program": "dft", "energy_above_hull_meV_per_atom": 20, "magnetic_order": "none"}, "notes_on_the_results": {"notes": ["The longitudinal e is largest in size along (x, y, z) = (0.72, 0.00, 0.70), at −0.18 C/m². Of that, −0.11 comes from the electrons with the atoms held, and −0.07 from the atoms' shifts, to which the vibration at 210 cm⁻¹ (74% S, 15% Y and 10% Mg, by kinetic energy) gives −0.21.", "A plate's most nearly longitudinal thickness vibration has a coupling k² of up to 0.2%, with the plate's normal along (x, y, z) = (0.70, 0.00, 0.71). Along it, the static permittivity with the cell held is 17.4, and the stiffness against stretching is 116 GPa. A shear thickness vibration's k² is up to 0.2%, with the normal along (x, y, z) = (0.40, 0.23, 0.89). Its motion is along (x, y, z) = (0.90, −0.38, −0.19), with an e of 0.10 C/m² in size and a stiffness at zero field of 38.4 GPa. The static permittivity along that normal is 17.3.", "In a film that its substrate holds in the plane, the transverse coefficient e₃₁,f, which is the charge on its faces for a stretch in the plane, is up to 0.31 C/m² in size, with the film's normal along c. With that normal, e₃₁,f is −0.31 C/m² for a stretch along (x, y, z) = (1.00, 0.00, 0.00), against +0.03 for one across that. Of the −0.31, −0.13 comes from the electrons with the atoms held, and −0.18 from the atoms' shifts, to which the vibration at 240 cm⁻¹ (76% S, 14% Y and 11% Mg, by kinetic energy) gives −0.30. The harvesting figure e₃₁,f²/ε is up to 0.62 GPa, with the normal along c, where the film's relative permittivity is 17.4.", "In size, the largest longitudinal d is 1.3 pC/N, along (x, y, z) = (0.76, 0.00, 0.65). The largest voltage coefficient g of a plate with electrodes on its faces, which is d over the free crystal's permittivity, both along its normal, is 8.6 mV m/N, along (x, y, z) = (0.76, 0.00, 0.65). The largest shear coefficient of any cut is 3.1 pC/N in size, with the field along c, and the shear in the plane normal to the field. The hydrostatic coefficient, which is the polarisation that an equal pressure on all sides gives, is 2.0 pC/N in size. For a field along the polar axis, in whichever sense gives the larger result, the least of the three principal strain coefficients is −0.9 pC/N.", "The remaining notes are on the crystal's structure and ground state.", "Another structure of this formula, one from the Materials Project in space group Fd-3m, lies 9 meV per atom below the crystal."]}, "run_times": {"this_property": ["r²SCAN DFPT Γ-point phonons, permittivity and Born charges with their ground state (14 atoms, 80 k-points, further k-points of its own for the field's response): 73 s on 16 vCPUs (Intel Xeon).", "r²SCAN single point with Berry-phase polarisation, 7 runs (14 atoms, 98 k-points): 35 to 49 s each on 4 vCPUs (Intel Xeon), summing to 4.6 min.", "Together these used 38 vCPU-minutes."]}}